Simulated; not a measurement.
{"formula": "Sr2Zn3GaSn4", "space_group": "P-4m2", "property": "relaxed structure and formation energy", "method": {"name": "r²SCAN", "program": "dft", "known_error": "On alloys and other crystals with few anions or none in our tests, it missed measured formation enthalpies by 0.05 eV per atom and volumes by 1.5% on average. Its competing phases and elements may have used any of our builds. Put on one zero, their energies agreed within 0.13 meV per atom in nine of ten, but about one magnetic run in fifty ended in another state."}, "notes": ["A learned potential took the relaxation's first steps, and DFT finished it. No distortion of lower symmetry was looked for, except any that an order of spins or orbitals brings, so the crystal may be unstable against one.", "The values with spin–orbit coupling rest on a further run, with no atom moved. All the others leave it out.", "The hull is built from a list of measured and predicted phases of these elements, in the same method. Most of those were relaxed by a learned potential and then loosely by DFT, which in a few left the potential's cell as it was.", "The states at the Fermi level are averaged over about 0.1 eV.", "A label such as Zn1 counts that element's sites, in the structure's order.", "Our list of phases has no other structure of this formula, so none was compared.", "r²SCAN puts grey tin, the reference for Sn, about 0.1 eV per atom too far below white tin, the metal (against the real difference in Mehl et al., arXiv:2010.07168). So a metal's formation energy can be about 0.1 eV too high for each Sn atom, as our fit to measured intermetallics also finds, with a wide scatter. That changes its energy above the hull only where elemental Sn is a competing phase."], "caution": "Some of these results are doubtful; see the notes after them.", "structure": {"cell": {"a": 4.73, "c": 11.088}, "sites": [["Sr", "2g", 0, 0.5, 0.2452], ["Zn", "1a", 0, 0, 0], ["Zn", "2g", 0, 0.5, 0.6339], ["Ga", "1b", 0.5, 0.5, 0], ["Sn", "1c", 0.5, 0.5, 0.5], ["Sn", "1d", 0, 0, 0.5], ["Sn", "2g", 0, 0.5, 0.8696]], "relaxed_in": "r²SCAN", "before_relaxation": {"source": "a calculated one from the Alexandria database", "space_group": "P-4m2", "cell": {"a": 4.76, "c": 11.277}, "sites": [["Sr", "2g", 0, 0.5, 0.2454], ["Zn", "1a", 0, 0, 0], ["Zn", "2g", 0, 0.5, 0.6351], ["Ga", "1b", 0.5, 0.5, 0], ["Sn", "1c", 0.5, 0.5, 0.5], ["Sn", "1d", 0, 0, 0.5], ["Sn", "2g", 0, 0.5, 0.8696]]}}, "values": {"formation_energy_eV_per_atom": -0.383, "energy_above_hull_meV_per_atom": 22, "cohesive_energy_eV_per_atom": 2.77, "band_gap_eV": 0.0, "states_at_fermi_level_per_eV_per_atom": 0.23, "unenhanced_sommerfeld_coefficient_mJ_per_K2_per_mol_of_atoms": 0.54, "density_g_per_cm3": 6.13, "volume_Å3_per_atom": 24.81, "magnetic_order": "none", "formation_energy_with_spin_orbit_eV_per_atom": -0.384, "band_gap_with_spin_orbit_eV": 0.0, "states_at_fermi_level_with_spin_orbit_per_eV_per_atom": 0.23, "dimensions_of_bonding": 3, "is_polar": false, "nearest_neighbours_Å": {"Zn–Sn": 2.61, "Ga–Sn": 2.77, "Sr–Sn": 3.58}, "neighbours": {"Sr": "8 Sn (4 at 3.58 and 4 at 3.68 Å), 6 Zn at 3.60 Å and 2 Ga at 3.60 Å [1 more Sn at 4.17 Å]", "Zn1": "4 Sn at 2.77 Å, 4 Ga at 3.34 Å and 4 Sr at 3.60 Å", "Zn2": "5 Sn (1 at 2.61 and 4 at 2.79 Å) and 4 Sr at 3.60 Å", "Ga": "4 Sn at 2.77 Å, 4 Zn at 3.34 Å and 4 Sr at 3.60 Å", "Sn1 and Sn2": "4 Zn at 2.79 Å, 4 Sn at 3.34 Å and 4 Sr at 3.68 Å [distorted cuboctahedron]", "Sn3": "3 Zn (1 at 2.61 and 2 at 2.77 Å), 2 Ga at 2.77 Å and 4 Sr at 3.58 Å [1 more Sr at 4.17 Å]"}, "lowest_mixture_of_other_formulas": [{"formula": "SrZn2Sn2", "space_group": "P2_1/m", "share_of_atoms": 0.75, "formation_energy_eV_per_atom": -0.401, "structure_is_from": "the Materials Project"}, {"formula": "SrGa4", "space_group": "I4/mmm", "share_of_atoms": 0.125, "formation_energy_eV_per_atom": -0.479, "structure_is_from": "the Materials Project"}, {"formula": "SrSn2", "space_group": "P6_3mc", "share_of_atoms": 0.075, "formation_energy_eV_per_atom": -0.604, "structure_is_by_analogy": true}, {"formula": "Sn", "share_of_atoms": 0.05}], "energy_above_that_mixture_meV_per_atom": 22}, "notes_on_the_results": {"notes": ["In a separate calculation of its elastic constants at 0 K, a strain lowered the structure's energy, so it came out mechanically unstable. These values are for it undistorted.", "The formation energy is relative to fcc Sr (ferromagnetic in r²SCAN, unlike the real metal; the moments lower that metal by about 8 meV per Sr atom), hcp Zn, α-Ga and grey Sn.", "No lower state came from starting with parallel spins."]}, "run_times": {"relaxation_and_ground_state": ["The learned potential PET-MAD, first guess at the structure, which DFT may not use (10 atoms): 10 s on 4 vCPUs (AMD EPYC).", "r²SCAN single point, 5 runs (10 atoms): from 12 s (128 k-points, light settings) to 25 s (384 k-points) on 4 vCPUs (AMD EPYC), summing to 89 s.", "r²SCAN relaxation (10 atoms, 192 k-points, 4 steps): 11 s on 16 vCPUs (AMD EPYC).", "r²SCAN single point with band energies (10 atoms, 196 k-points, bands at 101 k-points): 14 s on 16 vCPUs (AMD EPYC).", "r²SCAN single point with density of states (10 atoms, 72 k-points, 576-point k-mesh for the density of states): 24 s on 4 vCPUs (AMD EPYC).", "r²SCAN+SOC single point with density of states (10 atoms, 72 k-points, 576-point k-mesh for the density of states): 30 s on 16 vCPUs (AMD EPYC).", "Together these used 23 vCPU-minutes."]}}